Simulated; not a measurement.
{"formula": "LaV0.5Ti0.5O3", "space_group": "Pnma", "property": "random alloy", "of": {"alloy": "LaV1-xTixO3", "x": 0.5}, "method": {"name": "r²SCAN+U (U = 1.4 eV on Ti and 1 eV on V) on a special quasirandom cell of 80 atoms, at 0 K and without the entropy of mixing; the gap is HSE06's without spin–orbit coupling, from that cell's highest filled level to its lowest empty one", "program": "The DFT code, and icet 4.0 for the arrangement", "known_error": "In our tests on seven magnetic oxides of Ti or V, HSE06's gap was 0.9 to 2.2 eV wider than the measured one."}, "notes": ["The gap is that of one small arrangement, whose outermost levels may lie on a few atoms, so it can differ in a larger cell.", "HSE06 can hold up the moments of an open d shell, and open a false gap in a compound that is really a metal, or make a real gap far too wide.", "r²SCAN+U can choose the wrong magnetic order for an end member, or give one to a crystal that really has none.", "The distances are means over each shared site's 6 nearest atoms.", "The formation energy is relative to double hcp La, Ti's fitted energy, V's fitted energy and O₂'s fitted energy."], "caution": "Some of these results are doubtful; see the notes after them.", "structure": {"cell": {"a": 5.633, "b": 7.908, "c": 5.572}, "sites": [["La", "4c", 0.0391, 0.25, 0.4933], [{"V": 0.5, "Ti": 0.5}, "4a", 0, 0, 0], ["O", "4c", 0.4825, 0.25, 0.5763], ["O", "8d", 0.2094, 0.5405, 0.7092]], "relaxed_in": "r²SCAN+U", "starting_structure": "one between the relaxed LaVO3 and LaTiO3, both begun in the structure of LaVO3, which is a measured one from the Crystallography Open Database"}, "values": {"band_gap_eV": 1.03, "mixing_energy_meV_per_atom": -13.4, "interaction_parameter_eV_per_shared_site": -0.268, "formation_energy_eV_per_atom": -3.435, "net_spin_moment_μB_per_atom": 0.0, "mean_sizes_of_spin_moments_in_atomic_spheres_μB": {"Ti": 0.06, "V": 1.98}, "density_g_per_cm3": 6.32, "volume_Å3_per_atom": 12.41, "volume_above_vegards_law_percent": 0.3, "mean_nearest_neighbour_distances_Å": {"V–O": 2.08, "Ti–O": 1.98}}, "ground_state": {"method": "r²SCAN+U", "program": "dft", "energy_above_hull_meV_per_atom": 20}, "notes_on_the_results": {"notes": ["Among measured and predicted phases the hull is of La2TiVO6 (P2_1/c), and lies 33 meV per atom below the end members in this structure, from which the mixing energy is taken.", "The cell's spins were started in the antiferromagnetic order that was found for LaVO3, with its ions' orbitals filled as in the end members. No other start was tried, so a lower state may exist, and a real alloy's spins may be disordered. The mixing energy is taken from each end member's own lowest state, which for LaTiO3 is antiferromagnetic.", "A U can give moments to a compound with one d electron that really has none, as it does the metal SrVO₃, and VO₂, whose ions really pair. An end member here has similarly small moments, so the alloy's values may share that doubt.", "The structure is the supercell's average, in LaVO3's symmetry, and the atoms lie up to 0.14 Å from its sites. A learned potential took the relaxation's first steps, and DFT finished it.", "The crystal lies 20 meV per atom above another structure of this formula, one from Alexandria in space group P2_1/c. That structure has a formation energy of −3.455 eV per atom and 12.4 Å³ per atom, and is listed with 20 atoms in its primitive cell. On its own mesh of k-points, that structure's gap is 1.1 eV in r²SCAN+U (a full calculation may find another magnetic order, and a gap that differs by about 1 eV).", "The lowest calculated mixture of competing phases rests on the fitted energy of V, with which that metal's compounds are usually off by 0.1 eV for each of its atoms, and seldom by over 0.3. Alloys and other metal-rich compounds of V are left out in r²SCAN+U, and one of them might lower the mixture."]}, "run_times": {"this_property": ["r²SCAN+U single point, 10 runs (20 atoms): from 9 s (36 k-points, light settings) to 75 s (36 k-points, spin-polarised) on 4 vCPUs, summing to 5.2 min.", "r²SCAN+U single point, 17 runs (spin-polarised, light settings): from 11 s (20 atoms, 36 k-points) to 28 s (40 atoms, 16 k-points) on 16 vCPUs, summing to 5.8 min.", "r²SCAN+U search for the lowest filling of the orbitals, 6 runs (20 atoms, spin-polarised, light settings): from 71 s to 5.2 min (both of those: 18 k-points) on 4 vCPUs, summing to 14 min.", "r²SCAN+U relaxation, 4 runs (20 atoms, 36 k-points, spin-polarised): from 51 s (5 steps) to 4.1 min (14 steps) on 4 vCPUs (Intel Xeon), summing to 7.8 min.", "r²SCAN+U relaxation, 2 runs (20 atoms, 150 k-points, spin-polarised, 2 steps): 4 to 8 s each on one H100 GPU.", "r²SCAN+U single point with band energies (20 atoms, 150 k-points, bands at 144 k-points, spin-polarised): 49 s on 16 vCPUs (Intel Xeon).", "r²SCAN+U single point with band energies, 2 runs (20 atoms, 150 k-points, spin-polarised): 47 s (bands at 30 k-points) and 94 s (bands at 52 k-points) on 4 vCPUs.", "The learned potential PET-MAD, first guess at the structure, which DFT may not use (20 atoms): 12 s on 4 vCPUs (AMD EPYC).", "r²SCAN+U single point, 7 runs (20 atoms): from 26 s (72 k-points, light settings) to 94 s (36 k-points, spin-polarised) on 4 vCPUs (Intel Xeon), summing to 5.7 min.", "r²SCAN+U single point, 29 runs (spin-polarised): from 8 s (20 atoms, 80 k-points, light settings) to 16 min (80 atoms, 48 k-points) on 16 vCPUs, summing to 33 min.", "r²SCAN+U relaxation, 7 runs (spin-polarised): from 16 s (20 atoms, 36 k-points, 6 steps) to 4.7 min (80 atoms, 12 k-points, 5 steps) on 16 vCPUs, summing to 10 min.", "r²SCAN+U single point with band energies, 4 runs (spin-polarised): from 33 s (20 atoms, 150 k-points, bands at 43 k-points) to 28 min (80 atoms, 48 k-points, bands at 119 k-points) on 16 vCPUs (Intel Xeon), summing to 46 min.", "The learned potential PET-OMat, relaxations of the shaken end members, with the choice of their supercell (80 atoms): 42 s on 4 vCPUs (AMD EPYC).", "icet and the learned potential PET-OMat, search for a special quasirandom structure, and its relaxation to start DFT from (80 atoms): 59 s on 4 vCPUs (AMD EPYC).", "HSE06 single point with band energies (80 atoms, 8 k-points, bands at 2 k-points, spin-polarised): 7.3 min on 32 vCPUs (Intel Xeon).", "Together these used 32 vCPU-hours and 13 s of an H100.", "Its runs, timed or not, include those on its pure end members."]}}